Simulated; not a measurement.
{"formula": "Sr2Cu(OH)6", "space_group": "P2_1/c", "property": "a calculation that gave no result", "of": {"calculation": "magnetocrystalline anisotropy", "settings": {"functional": "r2SCAN", "self-consistent": false}}, "method": {"name": "magnetocrystalline anisotropy, for the crystal as relaxed in r²SCAN+U (U = 3 eV on Cu)", "program": "dft"}, "notes": ["The remaining notes are on the crystal's structure and ground state.", "In our tests on ten oxides and oxychlorides of divalent Cu, the gap in r²SCAN with a U missed measured ones by 0.4 eV on average, and was from 1.0 too narrow to 0.4 too wide.", "r²SCAN+U can choose the wrong magnetic order, or give one to a crystal that really has none."], "caution": "The crystal's structure or ground state is in some doubt; see the notes after the results.", "structure": {"cell": {"a": 5.742, "b": 6.197, "c": 9.682, "beta": 124.37}, "sites": [["Sr", "4e", 0.288, 0.076, 0.7483], ["Cu", "2a", 0, 0, 0], ["O", "4e", 0.1285, 0.0324, 0.2357], ["O", "4e", 0.2001, 0.7242, 0.0463], ["O", "4e", 0.4387, 0.2351, 0.064], ["H", "4e", 0.2724, 0.578, 0.8003], ["H", "4e", 0.288, 0.7257, -0.0155], ["H", "4e", 0.3149, 0.1663, 0.4742]], "relaxed_in": "r²SCAN+U (U = 3 eV on Cu)", "starting_structure": "a measured one from the Crystallography Open Database"}, "ground_state": {"method": "r²SCAN+U", "program": "dft", "energy_above_hull_meV_per_atom": 0, "magnetic_order": "antiferromagnetic", "kind_of_order_is_decided_in_this_method": false}, "notes_on_the_results": {"notes": ["The anisotropy is not settled, since second variation couldn't be solved, and self-consistent runs alone aren't made for an order of so low a symmetry. The finest k-mesh has 36 points, with a smearing of 0.05 eV.", "The remaining notes are on the crystal's structure and ground state.", "The magnetic order is undecided, since the lowest states are too close to rank with confidence.", "The gap depends on the order: in r²SCAN+U and on the same k-points, another state, with a net moment of 1.0 μB per formula unit, has a gap that is 0.14 eV narrower."]}, "run_times": {"this_calculation": ["r²SCAN single point with force-theorem magnetic anisotropy, stopped by an error (30 atoms, 36 k-points, spin-polarised): 35 s on 16 vCPUs (AMD EPYC).", "r²SCAN single point (30 atoms, 36 k-points, spin-polarised): 17 s on 16 vCPUs (AMD EPYC).", "pymatgen, Ewald sums of magnetic dipoles: 1 s on 4 vCPUs (AMD EPYC).", "Together these used 14 vCPU-minutes."]}}